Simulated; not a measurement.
{"formula": "Mg8RhAu2", "space_group": "C2/m", "property": "relaxed structure and formation energy", "method": {"name": "r²SCAN", "program": "our DFT code", "known_error": "On alloys and other crystals with few anions or none in our tests, it missed measured formation enthalpies by 0.05 eV per atom and volumes by 1.5% on average. Its competing phases and elements may have used any of our builds. Put on one zero, their energies agreed within 0.13 meV per atom in nine of ten, but about one magnetic run in fifty ended in another state."}, "notes": ["A learned potential took the relaxation's first steps, and DFT finished it. No distortion of lower symmetry was looked for, except any that an order of spins or orbitals brings, so the crystal may be unstable against one.", "The values with spin–orbit coupling rest on a further run, with no atom moved. All the others leave it out. In our tests on six compounds, our DFT code and VASP differed by 0.01 eV per atom on average in the coupling's effect on the formation energy.", "The hull is built from a list of measured and predicted phases of these elements, in the same method. Most of those were relaxed by a learned potential and then loosely by DFT, which in a few left the potential's cell as it was.", "In our tests the cohesive energies of 22 transition metals missed by 0.4 eV per atom on average, and a compound carries its elements' errors in proportion.", "The states at the Fermi level are averaged over about 0.1 eV.", "A label such as Mg1 counts that element's sites, in the structure's order.", "The formation energy is relative to hcp Mg, fcc Rh and fcc Au.", "Our list of phases has no other structure of this formula, so none was compared."], "values": {"formation_energy_eV_per_atom": -0.397, "energy_above_hull_meV_per_atom": 36, "cohesive_energy_eV_per_atom": 2.76, "band_gap_eV": 0.0, "states_at_fermi_level_per_eV_per_atom": 0.35, "unenhanced_sommerfeld_coefficient_mJ_per_K2_per_mol_of_atoms": 0.82, "density_g_per_cm3": 5.5, "volume_Å3_per_atom": 18.99, "magnetic_order": "none", "formation_energy_with_spin_orbit_eV_per_atom": -0.407, "band_gap_with_spin_orbit_eV": 0.0, "states_at_fermi_level_with_spin_orbit_per_eV_per_atom": 0.35, "dimensions_of_bonding": 3, "is_polar": false, "nearest_neighbours_Å": {"Mg–Rh": 2.66, "Mg–Au": 2.74}, "neighbours": {"Mg1": "1 Rh at 2.67 Å, 2 Au at 2.79 Å and 6 Mg at 2.97 to 3.10 Å", "Mg2": "1 Rh at 2.66 Å, 3 Au (1 at 2.74 and 2 at 2.90 Å) and 8 Mg at 3.01 to 3.35 Å", "Mg3": "3 Au (1 at 2.77 and 2 at 2.97 Å) and 8 Mg at 3.01 to 3.11 Å", "Mg4": "2 Rh at 2.77 Å, 1 Au at 2.77 Å and 8 Mg (7 at 2.97 to 3.13 and 1 at 3.54 Å) [1 more Au at 3.43 Å]", "Rh": "8 Mg (2 at 2.66, 2 at 2.67 and 4 at 2.77 Å) [distorted cube]", "Au": "9 Mg at 2.74 to 2.97 Å"}, "lowest_mixture_of_other_formulas": [{"formula": "Mg3Au", "space_group": "P6_3cm", "share_of_atoms": 0.727, "formation_energy_eV_per_atom": -0.434, "structure_is_from": "the Materials Project"}, {"formula": "Mg2Rh", "space_group": "I4/mmm", "share_of_atoms": 0.273, "formation_energy_eV_per_atom": -0.429, "structure_is_from": "the Materials Project"}], "energy_above_that_mixture_meV_per_atom": 36}, "structure": {"cell": {"a": 15.095, "b": 4.563, "c": 6.55, "beta": 112.22}, "sites": [["Mg", "4i", 0.1036, 0, 0.4326], ["Mg", "4i", 0.1624, 0, 0.9305], ["Mg", "4i", 0.317, 0, 0.7454], ["Mg", "4i", 0.4773, 0, 0.214], ["Rh", "2a", 0, 0, 0], ["Au", "4i", 0.3169, 0, 0.3224]], "relaxed_in": "r²SCAN", "before_relaxation": {"source": "a calculated one from the Alexandria database", "space_group": "C2/m", "cell": {"a": 15.237, "b": 4.579, "c": 6.651, "beta": 112.84}, "sites": [["Mg", "4i", 0.1029, 0, 0.4315], ["Mg", "4i", 0.1623, 0, 0.9289], ["Mg", "4i", 0.3164, 0, 0.744], ["Mg", "4i", 0.4773, 0, 0.2123], ["Rh", "2a", 0, 0, 0], ["Au", "4i", 0.3173, 0, 0.323]]}}, "notes_on_the_results": {"notes": ["No lower state came from starting with parallel or opposed spins."]}, "run_times": {"relaxation_and_ground_state": ["The learned potential PET-MAD, first guess at the structure, which DFT may not use (11 atoms): 10 s on 4 vCPUs (AMD EPYC).", "Our DFT code, r²SCAN single point, 5 runs (11 atoms): from 11 s (48 k-points, spin-polarised) to 18 s (192 k-points, light settings) on 4 vCPUs (AMD EPYC), summing to 67 s.", "Our DFT code, r²SCAN single point, 7 runs: from 9 s (11 atoms, 160 k-points, spin-polarised, light settings) to 31 s (22 atoms, 120 k-points, spin-polarised, light settings) on 16 vCPUs (AMD EPYC), summing to 2.0 min.", "Our DFT code, r²SCAN relaxation, 2 runs (11 atoms, 5 steps): 15 s (192 k-points) and 18 s (480 k-points) on 16 vCPUs (AMD EPYC).", "Our DFT code, r²SCAN single point with band energies (11 atoms, 243 k-points, bands at 296 k-points): 11 s on 16 vCPUs (AMD EPYC).", "Our DFT code, r²SCAN single point with density of states (11 atoms, 135 k-points, 1,080-point k-mesh for the density of states): 11 s on 16 vCPUs (AMD EPYC).", "Our DFT code, r²SCAN+SOC single point with density of states (11 atoms, 135 k-points, 1,080-point k-mesh for the density of states): 36 s on 16 vCPUs (AMD EPYC).", "Together these used 62 vCPU-minutes."]}}